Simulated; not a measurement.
{"film": "amorphous Ga–Zn oxide (Ga:Zn = 5:1)", "defect": "an oxygen vacancy", "method": "Plane-wave PAW DFT in VASP 6.6.1, with the potentials In_d, Ga_d_GW, Zn, O and H, at 450 eV, in a periodic amorphous cell of about 72 metal atoms, made self-consistent at the one k-point (¼, ¼, ¼). Each run begins with a rough one in PBEsol, which in a charged cell gives a BRMIX warning, as it starts from neutral atoms. Every run is a single point at a structure that r²SCAN relaxed in our DFT code, in a cell that a learned potential had quenched. A defect's structure is a minimum from a search about one site. It needn't be the lowest there, nor its charge the stable one. The cell has one defect for about 100 O, and a uniform background cancels any charge. Its O are matched to the perfect film's by the least movement, which also names any vacant site, and a distance from the defect is from the nearest of that site and its H. The O K edge is the absorption of X-rays by one O's 1s electron, in the dipole approximation, as the mean of three polarisations. The cell is made self-consistent, without spin, with a whole 1s electron or half of one taken from that O and from the cell, in the meta-GGA r²SCAN or LAK. With that density held, the empty levels are found at four special k-points. A line's energy is its level, plus the cost in total energy of the whole hole in the same functional, plus one constant for each method, which puts crystalline ZnO's highest peak at 537.6 eV, the median of seven published spectra, which span 1.1 eV. Lines are Gaussians, 1 eV wide at half height, and there are no vibrations or excitations of a second electron. Everything is for 528 to 548 eV. The edge is where the cross-section first reaches 0.25 Mb, the mean energy is weighted by it, and a peak is a maximum that stands out by 3% of the highest. An initial-state shift is the depth of r²SCAN's 1s level with no hole, less the mean in the perfect cell. For that, the levels of the half of the atoms that lie furthest from the defect are aligned with the perfect cell's. The O is the hydroxyl's, or at a vacancy the one within 4 Å whose level the vacancy changes most, up or down. It's compared with the O at the same site of the perfect film. A film's spectrum would be the mean over all its O. In, Ga and Zn count as bonded to O within 2.65, 2.35 and 2.5 Å, and to H within 2.45, 2.2 and 2.25, and H to O within 1.3.", "film's_making": "The film is modelled by 8 cubic, periodic and stoichiometric cells of 174 atoms, with no surface and no hydrogen of their own. A learned potential cooled each from a melt, at 10 K/ps from 1,900 to 700 K, at no pressure. r²SCAN relaxed the cells to zero pressure, though a cube keeps a shear stress of about 1 GPa, and aged them: it put a vacancy (neutral, and +2) or a proton at each O, or a hydride beside each metal atom, relaxed, undid that and relaxed again, and kept any form that was over 0.04 eV lower with no O–O or metal–metal bond. A wider search can still find lower ones. A sputtered or ALD film isn't made so, and its structure may differ.", "known_errors": "At three sites in r²SCAN with a whole hole, a 3×3×3 mesh in place of the four k-points changed the cross-section by 1% on average, and moved the edge and peaks by at most 0.1 eV, though a faint peak can come or go. No larger cell was tried, and no second code has repeated a spectrum.", "lab_check": "Six measured peaks of crystalline β-Ga₂O₃, In₂O₃ and Mg(OH)₂ were compared with our nearest ones. On the scale that we had fixed beforehand, from the highest peaks of ZnO and MgO, r²SCAN's with a whole hole were 1.0 eV off on average, or 30% of the peaks' spacing, which misses our bar of 15%. That matched different peaks of MgO, so after seeing the spectra we set the scale here on ZnO alone. On it the miss is 0.5 eV (15%) with a whole hole in either functional, which is no fresh test. Half a hole does as well on the oxides, but gives no separate first peak in the hydroxide. The heights weren't checked, and we found no measured spectrum of a film like these or of a defect.", "series": "O K edges: oxygen vacancies in amorphous Ga–Zn oxide (Ga:Zn = 5:1)", "cell": {"name": "cell 7, site 72", "atoms_with_no_defect": "Ga60 Zn12 O102", "side_Å": 12.86, "film's_density_g/cm³": 5.2}, "charge": "0", "metals_about_the_vacant_site_in_the_perfect_film": "Ga3", "atoms_within_4_Å_of_the_defect_or_described_below,_by_their_numbers_in_this_cell,_xyz_in_Å": "the vacant site: 0.00 0.00 0.00; Ga 28: -0.76 0.67 -1.12; Ga 14: 1.50 0.05 -0.29; O 167: -1.53 1.64 0.37; Ga 39: -0.88 -1.95 0.99; O 149: 0.12 -2.38 -0.45; O 74: 2.19 -0.47 1.43; O 161: -2.46 -1.05 0.73; O 127: -0.46 -1.01 2.56; Ga 0: -0.58 2.14 1.86; O 163: 2.24 1.78 -0.59; O 84: -2.20 -0.09 -2.07; O 171: 2.56 -1.06 -1.34; O 99: -0.27 2.12 -2.25; O 138: 1.04 1.63 2.46; Ga 37: 1.15 -0.16 3.05; Ga 23: -2.92 0.66 1.33; O 140: 0.42 -0.83 -3.18; Ga 17: 1.17 2.95 -1.53; Ga 41: 1.60 -2.22 -2.47; O 153: -1.99 1.29 2.90; Zn 62: -1.47 -1.33 -3.35", "O": "atom 99", "is": "the most changed O within 4 Å", "neighbours_(and_how_many_O_each_metal_has)": "Ga at 1.81 Å (4 O), Ga at 1.90 Å (3 O), Zn at 1.96 Å (4 O)", "from_the_defect_Å": 3.1, "in_the_perfect_film": "Ga at 1.82 Å (4 O), Ga at 1.84 Å (4 O), Zn at 2.00 Å (4 O)", "moved_from_there_Å": 0.05, "initial-state_shift_in_r²SCAN_eV": -0.29, "of_which_the_change_from_the_perfect_film_eV": -0.4, "absorption_in_the_perfect_film": {"cross-section_in_Mb_at_every_0.5_eV_from_528_eV": {"r²SCAN, whole hole": "0.00 0.00 0.00 0.00 0.00 0.00 0.00 0.02 0.07 0.15 0.30 0.52 0.78 1.09 1.25 1.25 1.17 0.98 0.81 0.75 0.70 0.74 0.85 0.83 0.69 0.56 0.48 0.41 0.38 0.37 0.35 0.35 0.34 0.32 0.30 0.29 0.28 0.28 0.29 0.33 0.34", "r²SCAN, half a hole": "0.00 0.00 0.00 0.00 0.00 0.00 0.01 0.02 0.07 0.15 0.27 0.40 0.56 0.75 0.95 1.15 1.29 1.23 1.08 0.94 0.86 0.98 1.08 1.05 0.97 0.85 0.67 0.55 0.52 0.51 0.49 0.46 0.43 0.39 0.35 0.33 0.31 0.32 0.36 0.37 0.37", "LAK, whole hole": "0.00 0.00 0.00 0.00 0.00 0.00 0.00 0.02 0.08 0.16 0.31 0.52 0.80 1.10 1.25 1.24 1.14 0.93 0.77 0.72 0.67 0.71 0.80 0.80 0.67 0.53 0.46 0.40 0.37 0.36 0.34 0.33 0.33 0.32 0.30 0.28 0.27 0.27 0.28 0.32 0.33"}, "peaks_in_eV_(and_Mb)": {"r²SCAN, whole hole": "535.2 (1.27), 539.2 (0.86)", "r²SCAN, half a hole": "536.1 (1.30), 539.1 (1.08)", "LAK, whole hole": "535.2 (1.25), 539.2 (0.82)"}, "edge_eV": {"r²SCAN, whole hole": 532.86, "r²SCAN, half a hole": 532.94, "LAK, whole hole": 532.84}, "mean_energy_eV": {"r²SCAN, whole hole": 538.63, "r²SCAN, half a hole": 539.12, "LAK, whole hole": 538.58}}, "absorption_with_the_defect": {"cross-section_in_Mb_at_every_0.5_eV_from_528_eV": {"r²SCAN, whole hole": "0.00 0.00 0.00 0.00 0.00 0.00 0.01 0.06 0.15 0.28 0.46 0.65 0.87 1.00 1.04 0.99 0.85 0.76 0.84 0.89 0.85 0.80 0.78 0.71 0.59 0.54 0.50 0.45 0.43 0.42 0.39 0.38 0.38 0.37 0.34 0.30 0.29 0.31 0.35 0.37 0.34", "r²SCAN, half a hole": "0.00 0.00 0.00 0.00 0.00 0.01 0.04 0.07 0.15 0.26 0.42 0.58 0.69 0.79 0.94 1.02 0.98 0.97 0.98 0.94 0.95 1.01 1.05 0.94 0.84 0.77 0.67 0.62 0.60 0.53 0.49 0.49 0.48 0.43 0.37 0.35 0.35 0.39 0.41 0.39 0.36", "LAK, whole hole": "0.00 0.00 0.00 0.00 0.00 0.00 0.02 0.08 0.16 0.29 0.45 0.65 0.90 1.01 1.03 0.95 0.79 0.72 0.81 0.86 0.84 0.78 0.75 0.67 0.56 0.51 0.48 0.44 0.41 0.39 0.37 0.37 0.38 0.37 0.33 0.30 0.29 0.30 0.35 0.35 0.33"}, "peaks_in_eV_(and_Mb)": {"r²SCAN, whole hole": "535.0 (1.04), 537.4 (0.90), 547.3 (0.37)", "r²SCAN, half a hole": "535.5 (1.02), 538.9 (1.05), 546.9 (0.41)", "LAK, whole hole": "534.8 (1.03), 537.5 (0.86), 547.3 (0.36)"}, "edge_eV": {"r²SCAN, whole hole": 532.39, "r²SCAN, half a hole": 532.45, "LAK, whole hole": 532.35}, "mean_energy_eV": {"r²SCAN, whole hole": 538.73, "r²SCAN, half a hole": 539.11, "LAK, whole hole": 538.68}}, "change_from_the_perfect_film_eV": {"edge": {"r²SCAN, whole hole": -0.47, "r²SCAN, half a hole": -0.49, "LAK, whole hole": -0.49}, "mean energy": {"r²SCAN, whole hole": 0.1, "r²SCAN, half a hole": -0.01, "LAK, whole hole": 0.09}}, "run_times": ["r²SCAN ground state, with core levels and field gradients, in VASP, 2 runs (173 to 174 atoms): 551 to 826 s each on 16 vCPUs (AMD EPYC).", "r²SCAN single point with a core hole, and its absorption at that density, in VASP, 2 runs (173 to 174 atoms): 1,367 to 1,793 s each on 16 vCPUs (AMD EPYC, Intel Xeon).", "r²SCAN single point with half a core hole, and its absorption at that density, in VASP, 2 runs (173 to 174 atoms): 1,595 to 1,691 s each on 16 vCPUs (AMD EPYC, Intel Xeon).", "LAK single point with a core hole, and its absorption at that density, in VASP, 2 runs (173 to 174 atoms): 1,922 to 1,962 s each on 16 vCPUs (AMD EPYC, Intel Xeon).", "LAK ground state, with core levels and field gradients, in VASP, 2 runs (173 to 174 atoms): 458 to 622 s each on 16 vCPUs (AMD EPYC, Intel Xeon)."]}